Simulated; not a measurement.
{"formula": "SiC", "space_group": "F-43m", "property": "the electronic and static permittivities, Born charges and optical vibrations at Γ", "method": {"name": "the dielectric response, starting from the crystal as relaxed in PBE+D3", "program": "our DFT code", "run_in": "PBE+D3", "as_run": ["Our DFT code calculated the response to a field and the vibrations at Γ by perturbation theory in PBE+D3, for the relaxed crystal. The k-mesh may be coarse for the vibrations. It wasn't refined further, since a small error in their forces would change the static permittivity by under 4%."], "by_quantity": ["birefringence: PBE+D3, of the electrons alone, at long wavelengths; in size", "refractive index: PBE+D3, of the electrons alone, at long wavelengths"], "in_general": "Perturbation theory gives the electronic permittivity and, except in most magnets, the Born charges. Where it can't take the ground state's functional, another stands in. Harmonic vibrations give the ions' part. Against measurements, r²SCAN's electronic permittivity was typically 5% off (HSE06's 2%), at worst 31% high or 66% low, and the top frequency 3%. Across 120 crystals, r²SCAN's static permittivity was typically 4% off below 20, and 21% above. Our DFT code gives the electrons' response and force constants. A repeat uses VASP. Our own scripts take slopes where runs give only forces or Berry phases, impose symmetry and sum rules, find the modes, and apply Gonze and Lee's formulas."}, "caution": "Some of these results are doubtful; see the notes after them.", "values": {"electronic_permittivity": 6.94, "static_permittivity": 10.3, "refractive_index": 2.635, "birefringence": 0, "lowest_optical_vibration_at_Γ_in_cm⁻¹": 794, "highest_vibration_at_Γ_without_the_longitudinal_shift_in_cm⁻¹": 794, "highest_vibration_at_Γ_with_the_longitudinal_shift_in_cm⁻¹": 966}, "structure": {"cell": {"a": 4.349}, "sites": [["Si", "4a", 0, 0, 0], ["C", "4c", 0.25, 0.25, 0.25]], "relaxed_in": "PBE+D3", "starting_structure": "a measured one from the Crystallography Open Database"}, "notes_on_the_results": {"notes": ["Our DFT code calculated the response to a field and the vibrations at Γ by perturbation theory in PBE+D3, for the relaxed crystal. The k-mesh may be coarse for the vibrations. It wasn't refined further, since a small error in their forces would change the static permittivity by under 4%.", "Electronic permittivity ε∞, with the ions held: 6.94. Well below the gap and above the vibrations, the mean gives a refractive index of 2.635.", "Born charges in e, as means over directions: Si +2.72, C −2.72.", "Static permittivity, with the ions free and the cell held: 10.3. The ions' part comes from the vibration at 794 cm⁻¹, whose kinetic energy is 70% C and 30% Si.", "Optical vibrations at Γ, without the longitudinal shift, in cm⁻¹: 794* (×3). Those marked * are infrared-active. With the field that a long polar wave brings, the highest frequency in any direction is 966 cm⁻¹."]}, "run_times": {"this_calculation": ["Our DFT code, PBE+D3 DFPT Γ-point phonons, permittivity and Born charges with their ground state (2 atoms, 432 k-points, 576-point k-mesh for the field's response in a reduced basis): 5 s on 4 vCPUs (AMD EPYC)."]}}